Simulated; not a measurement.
{"formula": "Ta5Nb", "space_group": "Cmmm", "property": "relaxed structure and formation energy", "method": {"name": "r²SCAN", "program": "dft", "known_error": "On alloys and other crystals with few anions or none in our tests, it missed measured formation enthalpies by 0.05 eV per atom and volumes by 1.5% on average. Its competing phases and elements may have used any of our builds. Put on one zero, their energies agreed within 0.13 meV per atom in nine of ten, but about one magnetic run in fifty ended in another state."}, "notes": ["A learned potential took the relaxation's first steps, and DFT finished it. No distortion of lower symmetry was looked for, except any that an order of spins or orbitals brings, so the crystal may be unstable against one.", "The values with spin–orbit coupling rest on a further run, with no atom moved. All the others leave it out.", "The hull is built from a list of measured and predicted phases of these elements, in the same method. Most of those were relaxed by a learned potential and then loosely by DFT, which in a few left the potential's cell as it was.", "In our tests the cohesive energies of 22 transition metals missed by 0.4 eV per atom on average, and a compound carries its elements' errors in proportion.", "The states at the Fermi level are averaged over about 0.1 eV.", "A label such as Ta1 counts that element's sites, in the structure's order.", "The formation energy is relative to bcc Ta and bcc Nb.", "Our list of phases has no other structure of this formula, so none was compared."], "structure": {"cell": {"a": 4.673, "b": 14.044, "c": 3.301}, "sites": [["Ta", "2a", 0, 0, 0], ["Ta", "4i", 0, 0.3356, 0], ["Ta", "4j", 0, 0.1692, 0.5], ["Nb", "2c", 0.5, 0, 0.5]], "relaxed_in": "r²SCAN", "before_relaxation": {"source": "a calculated one from the Alexandria database", "space_group": "Cmmm", "cell": {"a": 4.692, "b": 14.073, "c": 3.318}, "sites": [["Ta", "2a", 0, 0, 0], ["Ta", "4i", 0, 0.3349, 0], ["Ta", "4j", 0, 0.1688, 0.5], ["Nb", "2c", 0.5, 0, 0.5]]}}, "values": {"formation_energy_eV_per_atom": 0.0, "energy_above_hull_meV_per_atom": 8, "cohesive_energy_eV_per_atom": 7.7, "band_gap_eV": 0.0, "states_at_fermi_level_per_eV_per_atom": 1.27, "unenhanced_sommerfeld_coefficient_mJ_per_K2_per_mol_of_atoms": 2.99, "density_g_per_cm3": 15.3, "volume_Å3_per_atom": 18.05, "magnetic_order": "none", "formation_energy_with_spin_orbit_eV_per_atom": -0.003, "band_gap_with_spin_orbit_eV": 0.0, "states_at_fermi_level_with_spin_orbit_per_eV_per_atom": 1.29, "dimensions_of_bonding": 3, "is_polar": false, "nearest_neighbours_Å": {"Ta–Nb": 2.84, "Ta–Ta": 2.86}, "neighbours": {"Ta1": "4 Nb at 2.86 Å and 10 Ta (4 at 2.89, 4 at 3.28 and 2 at 3.30 Å)", "Ta2": "2 Nb at 2.84 Å and 12 Ta (6 at 2.86 and 6 at 3.28 to 3.35 Å)", "Ta3": "12 Ta (8 at 2.86 to 2.89 and 4 at 3.26 to 3.30 Å) and 2 Nb at 3.33 Å", "Nb": "12 Ta (4 at 2.84, 4 at 2.86 and 4 at 3.33 Å) and 2 Nb at 3.30 Å"}, "lowest_mixture_of_other_formulas": [{"formula": "Ta", "space_group": "P-42_1m", "share_of_atoms": 0.722, "formation_energy_eV_per_atom": -0.01, "lies_below_the_elements_reference": true, "structure_is_from": "the Materials Project"}, {"formula": "Ta2Nb3", "space_group": "C2/m", "share_of_atoms": 0.278, "formation_energy_eV_per_atom": -0.005, "structure_is_by_analogy": true}], "energy_above_that_mixture_meV_per_atom": 8}, "notes_on_the_results": {"notes": ["The relaxed crystal is itself among the listed phases, one from Alexandria.", "No lower state came from starting with parallel or opposed spins."]}, "run_times": {"relaxation_and_ground_state": ["The learned potential PET-MAD, first guess at the structure, which DFT may not use (6 atoms): 17 s on 4 vCPUs (AMD EPYC).", "r²SCAN single point, 19 runs (6 atoms): from 10 s (288 k-points, light settings) to 26 s (288 k-points, spin-polarised, light settings) on 4 vCPUs (Intel Xeon), summing to 5.9 min.", "r²SCAN relaxation (6 atoms, 336 k-points, 5 steps): 22 s on 4 vCPUs (Intel Xeon).", "r²SCAN relaxation (6 atoms, 864 k-points, 5 steps): 8 s on 16 vCPUs (AMD EPYC).", "r²SCAN single point with band energies (6 atoms, 384 k-points, bands at 318 k-points): 5 s on 16 vCPUs (AMD EPYC).", "r²SCAN single point with density of states (6 atoms, 144 k-points, 1,152-point k-mesh for the density of states): 14 s on 4 vCPUs (Intel Xeon).", "r²SCAN+SOC single point with density of states (6 atoms, 144 k-points, 1,152-point k-mesh for the density of states): 21 s on 16 vCPUs (Intel Xeon).", "Together these used 36 vCPU-minutes."]}}